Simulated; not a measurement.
{"formula": "BaFeMo2O8", "space_group": "C2/m", "property": "effective masses", "method": {"name": "r²SCAN+U without spin–orbit coupling or phonons, as the bare bands' conductivity masses, averaged over each edge's carriers at 300 K", "program": "The DFT code and BoltzTraP2 26.3.1"}, "notes": ["A carrier's mass is the harmonic mean over directions.", "The distance to the next band is the least at one k-point, among the states within 0.1 eV of the edge.", "A density-of-states mass is that of one band with both spins which would hold as many carriers.", "The moments are held in their order, which a real crystal may have lost at 300 K. Another order, even of nearly the same energy, can halve or double a heavy mass.", "Values are capped at 50 mₑ. A heavier mass is only rough, and the interpolation's noise can make it far too light.", "These masses can depend strongly on the U, and with the same U two codes differed by a quarter in one of our tests. Real carriers in such a crystal may hop as small polarons, which are left out.", "Coordinates of k are in the reciprocal axes of the conventional cell.", "The remaining notes are on the crystal's structure and ground state.", "In our tests on oxides, the gap in r²SCAN with a U missed measured ones by 0.5 eV on average, and was about as often too wide as too narrow.", "r²SCAN+U can choose the wrong magnetic order, or give one to a crystal that really has none.", "With a U, an order of the d orbitals can distort a crystal far more than it really does."], "caution": "Some of these results are doubtful; see the notes after them.", "values": {"electron_mass_mₑ": 2.1, "electron_masses_by_direction_mₑ": {"along a": 1.3, "along b": 1.7, "along c": 12}, "electron_density_of_states_mass_mₑ": 1.5, "effective_density_of_conduction_states_at_300_K_per_cm3": 4.7e+19, "conduction_bottom_at": "Γ", "distance_to_the_next_conduction_band_of_its_spin_eV": 0.02, "distance_to_the_conduction_bottom_of_the_other_spin_eV": 0.37, "hole_mass_mₑ": 28, "hole_masses_by_direction_mₑ": {"at 10° from a": 18, "along b": 25, "at 10° from the normal to the ab plane": "over 50"}, "hole_density_of_states_mass_mₑ": 11, "effective_density_of_valence_states_at_300_K_per_cm3": 9e+20, "valence_top_at": "zone-boundary point k = (0, 0, 0.5)", "distance_to_the_next_valence_band_of_its_spin_eV": 2.37, "distance_to_the_valence_top_of_the_other_spin_eV": 1.51}, "structure": {"cell": {"a": 9.983, "b": 5.801, "c": 7.087, "beta": 90.79}, "sites": [["Ba", "2a", 0, 0, 0], ["Fe", "2c", 0, 0, 0.5], ["Mo", "4i", 0.335, 0, 0.2441], ["O", "4i", 0.1667, 0, 0.3184], ["O", "4i", 0.3312, 0, 0.9972], ["O", "8j", 0.0792, 0.2464, 0.6833]], "relaxed_in": "r²SCAN+U (U = 2.5 eV on Fe and 2.7 eV on Mo)", "starting_structure": "a calculated one from the Alexandria database"}, "ground_state": {"method": "r²SCAN+U", "program": "dft", "energy_above_hull_meV_per_atom": 39, "magnetic_order": "ferromagnetic", "kind_of_order_is_decided_in_this_method": false}, "notes_on_the_results": {"notes": ["Holes, whose edge lies at the zone-boundary point k = (0, 0, 0.5): 17.7 mₑ at 10° from a, 25.0 along b and 82 at 10° from the normal to the ab plane, with a harmonic mean of 27.6. Their density-of-states mass, that of one band with both spins which would hold as many carriers as all their valleys do, is 10.9 mₑ. At the edge's own wavevector, the next band of its spin lies 2.40 eV lower. Among the states within 0.1 eV of the edge, that vertical distance falls to about 2.37 eV. The other spin's edge lies about 1.51 eV lower.", "The remaining notes are on the crystal's structure and ground state.", "The crystal's relaxation began in space group P-3m1 with 12 atoms in the primitive cell, and didn't keep that symmetry.", "The magnetic order is undecided, since the lowest states are too close to rank with confidence.", "The gap depends on the order: in r²SCAN+U and on the same k-points, another state, with opposed spins and no net moment, has a gap that is 0.16 eV wider."], "on_the_method": {"known_error": "We have no test on magnets or on bands as narrow as its holes', whose masses depend strongly on the functional and the U, and whose real carriers often hop as small polarons."}}, "run_times": {"this_property": ["r²SCAN+U single point with band energies, 5 runs (12 atoms, 192 k-points, spin-polarised): from 22 s (bands at 72 k-points) to 41 s (bands at 320 k-points) on 16 vCPUs (AMD EPYC), summing to 2.6 min.", "BoltzTraP2, band interpolation and Boltzmann transport (12 atoms, 4 bands, 473 irreducible k-points): 8 s on 4 vCPUs (AMD EPYC).", "Together these used 42 vCPU-minutes."]}}